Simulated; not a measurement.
{"kind": "a ferroelectric domain wall's energy and its barrier to moving", "material": "BeO", "phase": "wurtzite (P6₃mc), whose non-polar parent has flat hexagonal layers. That phase is assumed, and needn't be the stable one, nor switch in practice", "condition": "a bulk crystal strained across its polar axis, by −2% in both directions, with c relaxed, as in a film", "wall": "180° wall on (31-40), an IDB* with a kink every 3½ cells, whose step moves those kinks", "method": "Plane-wave PAW DFT at 0 K, with no applied field and no zero-point energy, in our DFT code, whose builds are named with the runs below. The main method is r²SCAN+rVV10, on whose forces the structures were relaxed. The periodic cell has 140 sites and two walls, and is 22 Å long. Its first two vectors are the single domain's, and its third was free, under that domain's own stress, so that the energies are enthalpies. The two domains were joined at a plane and relaxed, from 3 starts. The learned potential PET-MAD then relaxed 15 shaken or shifted copies of one wall, and found no other low form that passed our tests. The step is a climbing elastic band of 7 images, on which one wall moves by 0.63 Å to its next like place, everywhere at once. PET-MAD relaxed 4 starting paths, and DFT 1 of them, with steps that the potential proposed. All that was done again in r²SCAN and PBEsol, each from its own relaxed crystal. The values in LDA and HSE06 are single points on the main method's structures, stretched to each one's own lattice, which tend to agree better than separate relaxations would. Our DFT code's energies are on a 4×2×1 k-mesh through Γ, where the relaxations had it shifted, at a cutoff of 540 eV (510 in HSE06). Its search for lower electronic states was on for each of those points, which were closed shells, without spin. A real wall moves far more easily, by small nuclei and with the help of heat.", "numerical_checks": "In a few early wurtzites and PbTiO₃, VASP's wall energies and barriers on the same structures lay within 3% of these. In 19 walls a search three times as wide changed no energy by over 0.1%, and lowered no barrier by over 3.4 mJ/m² (7%). In short cells of 17 wurtzites and PbTiO₃ the RPA's wall energies lay 3 to 14% over r²SCAN's, and its barriers within 9%. In AgI, CuI and CuBr its energies were 25 to 290% higher, and its barriers up to 41%. In nine fluorites its energies lay within 3%, but for the Pbca wall's, which were about 10 mJ/m² (35 to 71%) lower, and its barriers were up to 54% higher. In longer cells GaN's values moved by under 1%, and the energy and barrier of PbTiO₃'s 90° wall by 1.5 and 11%.", "series": ["The 180° wall on (31-40), an IDB* with a kink every 3½ cells, whose step moves those kinks, in bulk BeO that is strained across its polar axis, changing the biaxial strain"], "lab_check": "No measured barrier or binding energy was found, nor any directly measured wall energy, so those are unchecked. The main method met five of six marks on walls' structure and gap, which were set beforehand. At GaN's (10-10) wall one domain's Ga layers lie 7.5 pm along c from the other's N layers, against a measured 8 ± 1 (7% less), and the wall expands by 4.7 pm, against 0 ± 4, which is the miss (1.7% of the planes' spacing; Labat et al., doi:10.1021/acsnano.5b03857). That plane is lower than (11-20), as is seen. The gap there is unchanged within 0.4%, where luminescence suggests a fall of 0.55% (arXiv:1607.04036). That met its mark only barely, so small changes of a gap shouldn't be trusted. In GaN with 31% Sc, the steps between facing columns are 2% larger for the metals, and 15% smaller for N, than those imaged in a film that its authors modelled at that share (arXiv:2312.08645).", "wall_energy_mJ_per_m2": {"r²SCAN+rVV10": 276.4, "r²SCAN": 258.3, "PBEsol": 270.3, "LDA": 302.9, "HSE06": 249.6}, "barrier_to_one_step_mJ_per_m2": {"r²SCAN+rVV10": 162.5, "r²SCAN": 160.2, "PBEsol": 155.2, "LDA": 170.2, "HSE06": 161.1}, "agreement": "The methods agree on the sign of the wall's energy, and span 18% of the largest value. The methods agree on the sign of the barrier, and span 9% of the largest value.", "frame": "The wall lies in the xy plane, with the domain A above it and B below, and a step moves it upwards, so that B grows. From the non-polar parent, A's cations are shifted against its anions towards +x, and B's towards −x, and at a 90° wall both towards +z as well. A row is a line of atoms along x.", "in_r²SCAN+rVV10": {"single_domain": {"lattice_Å": {"a": 2.633, "c": 4.394}, "tensile_stress_GPa": {"a": -12.3, "c": 0.0}, "change_of_polarisation_as_the_wall_passes_by_Berry_phases_µC_per_cm2": 261.2}, "expansion_across_the_wall_pm": 2, "offset_of_A's_cation_lattice_from_B's_along_x_and_y_pm": [72, 0], "rows_across_the_wall": {"columns": "element, height above the wall (Å), shift along x (Å) from the middle of its three anions in the basal plane and the two along c", "rows": ["Be -5.2 -0.550", "Be -5.0 -0.550", "Be -4.5 -0.550", "Be -4.3 -0.549", "Be -3.9 -0.552", "Be -3.7 -0.548", "Be -3.3 -0.554", "Be -3.1 -0.550", "Be -2.6 -0.553", "Be -2.4 -0.553", "Be -2.0 -0.556", "Be -1.8 -0.556", "Be -1.4 -0.466", "Be -1.2 -0.557", "Be -0.7 -0.467", "Be -0.5 -0.469", "Be -0.1 -0.469", "Be 0.1 0.469", "Be 0.5 0.469", "Be 0.7 0.467", "Be 1.2 0.557", "Be 1.4 0.466", "Be 1.8 0.556", "Be 2.0 0.556", "Be 2.4 0.553", "Be 2.6 0.553", "Be 3.1 0.550", "Be 3.3 0.554", "Be 3.7 0.548", "Be 3.9 0.552", "Be 4.3 0.549", "Be 4.5 0.550", "Be 5.0 0.550", "Be 5.2 0.550", "Be 5.6 0.550"]}, "bonds_and_charges": {"about": "An ion's neighbours are the counter-ions within 1.27 times the mean of its three shortest bonds.", "in_a_domain": {"Be": {"ions_by_number_of_neighbours": {"4": 2}, "shortest_mean_longest_bond_Å": [1.616, 1.624, 1.647], "least_and_most_Bader_charge": [1.75, 1.75]}, "O": {"least_and_most_Bader_charge": [-1.75, -1.75]}}, "within_2.9_Å_of_the_wall": {"Be": {"ions_by_number_of_neighbours": {"4": 18}, "shortest_mean_longest_bond_Å": [1.582, 1.617, 1.659], "least_and_most_Bader_charge": [1.75, 1.76]}, "O": {"least_and_most_Bader_charge": [-1.76, -1.75]}}, "the_same_at_the_top_of_the_step": {"Be": {"ions_by_number_of_neighbours": {"3": 1, "4": 18}, "shortest_mean_longest_bond_Å": [1.553, 1.615, 1.704], "least_and_most_Bader_charge": [1.75, 1.76]}, "O": {"least_and_most_Bader_charge": [-1.76, -1.74]}}}, "step": {"wall's_area_in_the_cell_Å2": 41.7, "images'_energies_meV": [0, 164, 371, 423, 341, 423, 366, 162, 0], "share_of_the_step's_dipole_by_formal_charges": [0.0, 0.11, 0.24, 0.33, 0.5, 0.67, 0.77, 0.89, 1.0], "furthest_move": "Be, by 0.70 Å", "order": "The cell's 2 moving rows go one after another.", "field_that_would_tilt_every_image_below_the_start_to_first_order_MV_per_cm": 36.0}}, "in_r²SCAN": {"lattice_Å": {"a": 2.637, "c": 4.4}, "tensile_stress_GPa": {"a": -12.1, "c": 0.0}, "change_of_polarisation_as_the_wall_passes_by_Berry_phases_µC_per_cm2": 260.1}, "in_PBEsol": {"lattice_Å": {"a": 2.638, "c": 4.403}, "tensile_stress_GPa": {"a": -11.5, "c": 0.0}, "change_of_polarisation_as_the_wall_passes_by_Berry_phases_µC_per_cm2": 260.5}, "band_edges": {"about": "On the k-mesh, with the potentials lined up in the middles of the domains.", "r²SCAN+rVV10": {"gap_of_a_single_domain_eV": 8.838, "gap_of_the_cell_with_walls_eV": 8.848, "shifts_of_its_valence_and_conduction_edges_eV": [-0.02, -0.01]}, "HSE06": {"gap_of_a_single_domain_eV": 9.955, "gap_of_the_cell_with_walls_eV": 9.971, "shifts_of_its_valence_and_conduction_edges_eV": [-0.02, -0.01]}}, "structure_in_r²SCAN+rVV10": {"about": "The atoms within 5.5 Å of the plane where the domains were joined, in Å.", "cell": [[4.394, 0.0, 0.0], [0.0, 9.494, 0.0], [0.0, 5.475, 22.178]], "atoms": ["Be 1.757 6.860 -5.175", "O 0.111 6.860 -5.176", "Be -0.439 2.843 -4.966", "O 2.308 2.844 -4.965", "Be 1.758 4.304 -4.544", "O 0.111 4.304 -4.545", "Be -0.438 0.287 -4.330", "O 2.308 0.288 -4.330", "Be 1.757 1.750 -3.914", "O 0.111 1.750 -3.913", "Be -0.438 7.224 -3.698", "O 2.307 7.225 -3.698", "Be 1.755 -0.810 -3.281", "O 0.110 -0.810 -3.280", "Be -0.439 4.669 -3.069", "O 2.308 4.668 -3.068", "Be 1.756 6.127 -2.648", "O 0.110 6.127 -2.646", "Be -0.440 2.111 -2.431", "O 2.313 2.115 -2.434", "Be 1.755 3.570 -2.010", "O 0.116 3.568 -2.013", "Be -0.443 -0.442 -1.792", "O 2.316 -0.443 -1.799", "Be 1.766 1.010 -1.417", "O 0.107 1.009 -1.410", "Be -0.444 6.500 -1.159", "O 2.316 6.497 -1.165", "Be 1.768 7.947 -0.780", "O 0.109 7.948 -0.774", "Be -0.434 3.968 -0.560", "O 2.307 3.960 -0.556", "Be 1.764 5.388 -0.144", "O 0.111 5.394 -0.139", "Be 0.272 1.393 0.143", "O 1.926 1.387 0.138", "Be 2.470 2.813 0.560", "O -0.270 2.821 0.556", "Be 0.269 8.329 0.780", "O 1.928 8.327 0.774", "Be 2.481 0.282 1.159", "O -0.279 0.284 1.165", "Be 0.271 5.772 1.417", "O 1.930 5.772 1.409", "Be 2.480 7.224 1.792", "O -0.279 7.225 1.799", "Be 0.282 3.211 2.009", "O 1.921 3.213 2.012", "Be 2.477 4.671 2.430", "O -0.277 4.667 2.433", "Be 0.280 0.655 2.648", "O 1.927 0.654 2.646", "Be 2.475 2.113 3.068", "O -0.271 2.114 3.068", "Be 0.282 7.591 3.282", "O 1.926 7.591 3.280", "Be 2.475 9.051 3.698", "O -0.270 9.051 3.698", "Be 0.280 5.032 3.913", "O 1.925 5.032 3.912", "Be 2.475 6.495 4.331", "O -0.271 6.494 4.330", "Be 0.279 2.477 4.543", "O 1.926 2.478 4.544", "Be 2.476 3.938 4.965", "O -0.271 3.938 4.964", "Be 0.279 9.416 5.176", "O 1.926 9.416 5.177"]}, "run_times": ["r²SCAN+rVV10 relaxation of the unit cell in our DFT code, with starts or steps proposed by the learned potential PET-MAD, and its Berry phases, 2 runs (4 atoms): 25 to 26 s each on 8 vCPUs (AMD EPYC).", "r²SCAN+rVV10 relaxations and elastic bands of a clean wall in our DFT code, with starts or steps proposed by the learned potential PET-MAD (140 atoms): 541 s on 16 vCPUs (AMD EPYC).", "r²SCAN+rVV10 single points in our DFT code, with a search for lower electronic states (140 atoms): 55 s on 16 vCPUs (AMD EPYC).", "LDA relaxation of the unit cell in our DFT code, with starts or steps proposed by the learned potential PET-MAD, and its Berry phases, 2 runs (4 atoms): 25 to 32 s each on 8 vCPUs (AMD EPYC).", "LDA single points in our DFT code, with a search for lower electronic states (140 atoms): 26 s on 16 vCPUs (AMD EPYC).", "HSE06 relaxation of the unit cell in our DFT code, with starts or steps proposed by the learned potential PET-MAD, 2 runs (4 atoms): 17 to 20 s each on 8 vCPUs (AMD EPYC).", "HSE06 single points in our DFT code, with a search for lower electronic states (140 atoms): 25 s on one H200.", "r²SCAN relaxation of the unit cell in our DFT code, with starts or steps proposed by the learned potential PET-MAD, and its Berry phases, 2 runs (4 atoms): 28 to 42 s each on 8 vCPUs (AMD EPYC).", "r²SCAN relaxations and elastic bands of a clean wall in our DFT code, with starts or steps proposed by the learned potential PET-MAD (140 atoms): 463 s on 16 vCPUs (AMD EPYC).", "r²SCAN single points in our DFT code, with a search for lower electronic states (140 atoms): 34 s on 16 vCPUs (AMD EPYC).", "PBEsol relaxation of the unit cell in our DFT code, with starts or steps proposed by the learned potential PET-MAD, and its Berry phases, 2 runs (4 atoms): 18 to 27 s each on 8 vCPUs (AMD EPYC).", "PBEsol relaxations and elastic bands of a clean wall in our DFT code, with starts or steps proposed by the learned potential PET-MAD (140 atoms): 643 s on 16 vCPUs (Intel Xeon).", "PBEsol single points in our DFT code, with a search for lower electronic states (140 atoms): 39 s on 16 vCPUs (AMD EPYC)."]}